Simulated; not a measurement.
{"step": "Ir(cod)(Cp)* + O* → Ir(cod)* + cyclo[CH(O)CHCHCHCH]*", "abbreviations": {"cod": "1,5-cyclooctadiene, C8H12", "Cp": "cyclopentadienyl, C5H5"}, "face": "Ir(100)", "about": "Part of a network of reactions for the thermal atomic layer deposition of Ir on itself. The slab was cut from the crystal at rev-vdW-DF2's lattice (a = 3.859 Å), and is 7.7 Å thick, with its lowest 60% of atoms held. In rev-vdW-DF2 its surface energy is 22% above that of the lowest face that was tried, (111). In rev-vdW-DF2's tests of this slab with Cl, CO and an adatom, a finer k-mesh than the energies' moved an energy of adsorption by up to 0.009 eV (0.5%), a wider cell (where the site was the same) by 0.02 eV (0.9%), and more held layers by 0.06 eV (3.3%), where the percentages are of those energies' mean size. This face is as it was cut. A real clean Ir(100) takes on a denser, nearly hexagonal top layer, which many adsorbates undo, and which wasn't calculated.", "method": "Plane-wave PAW DFT in our DFT code. rev-vdW-DF2 made the structures and vibrations, from starts that learned potentials proposed, and r²SCAN+rVV10, optB88-vdW and RPBE are single points on those structures. optB88-vdW is close kin to rev-vdW-DF2, so their agreement shows little, and RPBE has no dispersion, so it binds large fragments too weakly. A star marks what is adsorbed. Each fragment is alone in its cell on a clean face, where a film that grows is crowded and rough. Energies are electronic, with no zero-point energy unless they say so. The slab is Ir125, with its lowest 75 atoms held, in a cell of 1.86 nm² by 30 Å, with a dipole correction. Its k-mesh is 2×2 shifted for structures and 3×3 shifted for energies, which are extrapolated from a Gaussian smearing of 0.2 eV. Each energy had a search for lower electronic states. rev-vdW-DF2's also tested for a magnet, and the other methods have spin only where it found one. Wavenumbers are with the slab held still, so by the reduced mass the stretch of a bond to one of its atoms is too low, by up to about half where that atom is much the lighter. Reactants and products are each at their lowest found, and apart, from runs that aren't among those timed here. For a metal complex that any cycle doses, a whole silane, H2, O2, O3 and N2O, that is only among the forms in which it lands from the gas. Atoms count as bonded within 1.22 times the sum of their covalent radii plus 0.1 Å, and hollows of different stacking aren't told apart.", "search": "The learned potential PET-MAD began 64 scans, and refined the lowest, which it also tried at 24 other places. Another learned potential climbed from 32 copies of the lowest tops. DFT tried 4 of the lowest paths, and a lower one may exist. Moves between sites and conformers are taken to be faster than the step. One calculator jumped between all these structures, which is the likely cause of any warning on its trajectory's energy.", "known_errors": ["Against 15 barriers of small molecules on Ru, Rh, Ir and NiAl, derived from measurements (three are those of functionals that match molecular beams, one of them RPBE), the mean absolute error was 0.41 eV (46% of the mean size) in rev-vdW-DF2, 0.50 (55%) in r²SCAN+rVV10, 0.35 (39%) in optB88-vdW and 0.16 (18%) in RPBE. On average rev-vdW-DF2 put the 7 from the gas 0.56 eV (77%) too low, the 5 splittings on the surface 0.29 eV (31%) too low and the 3 recombinations 0.28 eV (22%) too high. In rev-vdW-DF2, 29 differences between them of over 0.2 eV (0.87 on average) were 58% off, and 86% had the right sign. So rev-vdW-DF2 missed our pass mark (0.2 eV and 25%, with differences under 50% off and 85% right in sign). RPBE met it. Trends between faces are barely tested. No measured case had a halogen, a precursor or a large ligand, or was on Mo or a silicide.", "In all 26 whole reactions that were checked against tabulated enthalpies (of metal halides, carbonyls and RuO₄), all four methods put the way from the gaseous precursor to the film too far uphill, by a mean 1.6 to 1.9 eV a molecule (47% to 57% of the mean size). Their spread doesn't show this error, and how it's shared among the steps is unknown.", "A random 162 steps were searched again on PET-MAD alone, about three times as hard and from another seed. In rev-vdW-DF2 its top was over 0.1 eV lower (about 14% of a typical barrier) in 24, and that much higher in 11. Only 10 of the lower ones were converged saddles that lead to the products, and those were at most 0.5 eV lower.", "As a test of the program alone, VASP made r²SCAN+rVV10 single points on the same structures for 1099 steps of smaller fragments without spin. Its barriers differed from our DFT code's by a mean 0.004 eV (0.6% of their mean size), and by at most 0.03."], "outcome": "On the lowest proposed path DFT couldn't converge this step's saddle, so the barrier is only an estimate, which may be too high or too low. The top is no stationary point: DFT relaxed it with its reacting coordinates held where PET-MAD's path was highest, and with springs on any other bond within the adsorbate that was about to part. Its distances from the slab were held too, as a first relaxation slid away from that point or was otherwise unsound. ", "reaction_energy_eV": {"rev-vdW-DF2": -3.19, "r²SCAN+rVV10": -3.45, "optB88-vdW": -3.2, "RPBE": -2.48, "range": "0.97 eV, 31% of their mean size (0.26 eV without RPBE)", "signs": "agree"}, "in_rev-vdW-DF2": {"apart": {"Ir(cod)(Cp)*": "C to 1 Ir (×5)", "O*": "O to 2 Ir", "Ir(cod)*": "Ir to 4 Ir", "cyclo[CH(O)CHCHCHCH]*": "O to 2 Ir; C to 1 Ir (×4)"}, "at_the_top": {"bonds_to_the_slab_Å": {"C22–Ir(s)": [2.12], "C24–Ir(s)": [2.15], "C28–Ir(s)": [2.19], "C30–Ir(s)": [2.12], "O32–Ir(s)": [1.93, 1.93]}, "own_bonds_Å": {"Ir1–C2": 2.11, "Ir1–C4": 2.12, "C2–C4": 1.43, "C4–C6": 1.51, "C6–C9": 1.54, "Ir1–C12": 2.12, "C9–C12": 1.52, "Ir1–C14": 2.1, "C12–C14": 1.43, "C14–C16": 1.51, "C2–C19": 1.52, "C16–C19": 1.54, "C22–C24": 1.5, "C24–C26": 1.45, "Ir1–C28": 2.23, "C26–C28": 1.45, "Ir1–C30": 2.32, "C22–C30": 1.52, "C28–C30": 1.51, "C30–H31": 1.16}, "bader_charge_e": -0.6, "bader_charges_e": {"Ir1": 0.45, "C2": -0.07, "C4": -0.07, "C6": 0.05, "C9": 0.05, "C12": -0.07, "C14": -0.07, "C16": 0.05, "C19": 0.05, "C22": -0.09, "C24": -0.09, "C26": -0.09, "C28": -0.27, "C30": -0.19, "O32": -0.77}, "work_function_eV": {"clean": 5.81, "with_it": 4.13}, "d_band_centre_of_the_bonded_atoms_when_clean_eV": -2.03, "largest_move_of_a_slab_atom_Å": 0.15, "wavenumbers_cm-1": "14 26 33 36 46 62 89 160 165 167 175 185 248 256 268 322 377 393 419 433 454 477 491 518 523 543 566 634 658 677 681 723 743 771 776 793 808 813 819 844 859 864 884 895 912 918 939 950 960 980 988 990 993 1023 1058 1067 1141 1152 1161 1165 1183 1195 1209 1215 1234 1279 1283 1287 1307 1312 1316 1345 1347 1410 1423 1434 1440 1443 1468 2468 2848 2916 2919 2959 2966 2969 2975 2992 2997 3002 3003 3005 3016 3023 3058 3119"}}, "notes": ["Ir(cod)(Cp)* is taken as it lands from the gas, with no full bond from its Ir to the slab. A form with one may be much lower, and may be the one in which it lands on another face.", "Whatever has over nine atoms other than H is in a wider cell than the rest. Each energy is taken against its own cell's clean slab."], "run_times": ["a search for a fragment's poses with the learned potential PET-MAD (156 atoms): 2,049 s on 16 vCPUs (Intel Xeon).", "a search for a step's saddles with the learned potential PET-MAD (157 atoms): 9,174 s on 16 vCPUs (AMD EPYC).", "rev-vdW-DF2 search for a saddle and its ends in our DFT code, with the learned potential PET-MAD choosing the steps (157 atoms): 27,020 s on 16 vCPUs (Intel Xeon).", "rev-vdW-DF2 relaxation of a slab in our DFT code (125 atoms): 186 s on 16 vCPUs (Intel Xeon).", "a run of our DFT code that needed more memory, 2 runs (125 to 157 atoms): 231 to 275 s each on 16 vCPUs (AMD EPYC).", "rev-vdW-DF2 single point on a slab in our DFT code, with a search for lower electronic states, 2 runs (125 to 157 atoms): 959 to 1,625 s each on 32 vCPUs (AMD EPYC, Intel Xeon).", "r²SCAN+rVV10 single point on a slab in our DFT code, with a search for lower electronic states, 2 runs (125 to 157 atoms): 838 to 1,051 s each on 16 vCPUs (Intel Xeon).", "optB88-vdW single point on a slab in our DFT code, with a search for lower electronic states, 2 runs (125 to 157 atoms): 213 to 314 s each on 16 vCPUs (AMD EPYC).", "RPBE single point on a slab in our DFT code, with a search for lower electronic states, 2 runs (125 to 157 atoms): 152 to 236 s each on 16 vCPUs (AMD EPYC).", "rev-vdW-DF2 single point on a slab in our DFT code, with a search for lower electronic states (125 atoms): 294 s on 16 vCPUs (Intel Xeon).", "searches for saddles and their ends with a learned potential, and not DFT (157 atoms): 16 s on one shared H100.", "rev-vdW-DF2 relaxation of a held top in our DFT code, with the learned potential PET-MAD choosing the steps (157 atoms): 249 s on 16 vCPUs (AMD EPYC).", "rev-vdW-DF2 force constants of an adsorbate by finite differences in our DFT code, 6 runs (157 atoms): 1,802 to 4,519 s each on 16 vCPUs (AMD EPYC, Intel Xeon)."]}